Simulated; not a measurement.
{"fragment": "F", "formula": "F", "covered_by": "B*, 18 in the cell, or 16.4 a nm²", "face": "Ir(211)", "about": "Part of a network of reactions for the thermal atomic layer deposition of Ir on itself. The slab was cut from the crystal at rev-vdW-DF2's lattice (a = 3.859 Å), and is 8.5 Å thick, with its lowest 50% of atoms held. It has (111) terraces three atoms wide, between (100) steps. In rev-vdW-DF2's tests of this slab with Cl, CO and an adatom, a finer k-mesh than the energies' moved an energy of adsorption by up to 0.008 eV (0.4%), a wider cell (where the site was the same) by 0.009 eV (0.5%), and more held layers by 0.02 eV (1.2%), where the percentages are of those energies' mean size.", "method": "Plane-wave PAW DFT in our DFT code. rev-vdW-DF2 made the structures and vibrations, from starts that learned potentials proposed, and r²SCAN+rVV10, optB88-vdW and RPBE are single points on those structures. optB88-vdW is close kin to rev-vdW-DF2, so their agreement shows little. RPBE has no dispersion, so it binds large fragments too weakly, to the slab and to each other. A star marks what is adsorbed. Energies are electronic, with no zero-point energy unless they say so. PET-MAD ran with D3 dispersion. The slab is Ir72, with its lowest 36 atoms held, in a cell of 1.09 nm² by 25 Å, with a dipole correction. Its k-mesh is 2×2 shifted for structures and 3×3 shifted for energies, which are extrapolated from a Gaussian smearing of 0.2 eV. Each energy had a search for lower electronic states. rev-vdW-DF2's also tested for a magnet, and the other methods have spin only where it found one. In a bond or a structure the slab's atoms are marked (s) and the layer's (l), and z is from the slab's highest atom under the layer alone. Atoms count as bonded within 1.22 times the sum of their covalent radii plus 0.1 Å, and hollows of different stacking aren't told apart. Wavenumbers are with the slab held still, so by the reduced mass the stretch of a bond to one of its atoms is too low, by up to about half where that atom is much the lighter. The layer is held still too, so the stretch of a heavy atom's bond to one of its light atoms can be several times too low. The layer serves as the surface. Its atoms stay near their places in the lowest arrangement found in which all touch the slab, and none of the slab's moves by over about 1.8 Å. Each energy is taken against that layer alone. Whatever the equation names is added to the whole layer. Whether such a layer would form, or last at a process's temperature, isn't tested here.", "the_layer_alone_in_rev-vdW-DF2": {"copies_by_their_bonds": {"B to 3 Ir": 8, "B to 2 Ir": 5, "B to 5 Ir": 4, "B to 1 Ir": 1}, "contacts_of_bonding_length_between_copies": {"B–B": 19}, "it_rebuilds_the_face": "It moves atoms of the slab by up to about 1.4 Å."}, "known_errors": ["Against 9 binding energies of H, O and small molecules on Ru, Rh and Ir, derived from measurements, the mean absolute error was 0.33 eV (29% of the mean size) in rev-vdW-DF2, 0.49 (43%) in r²SCAN+rVV10, 0.33 (29%) in optB88-vdW and 0.29 (25%) in RPBE. In rev-vdW-DF2, all of them were too strong. RPBE's error is mostly that of NH₃ and two alkanes, which it binds too weakly or not at all. In rev-vdW-DF2, 7 differences between them of over 0.2 eV (0.61 on average) were 25% off, and 100% had the right sign. So rev-vdW-DF2 missed our pass mark (0.2 eV and 25%, with differences under 50% off and 85% right in sign). Trends between faces are barely tested. No measured case had a halogen, a precursor or a large ligand, or was on Mo or a compound.", "That check is of clean faces. Among spectators only two values were checked, water's binding among O on Ru and CO's barrier to burning among O on Rh (with 0.44 of a layer, against the measured 0.5), and the mean absolute error was 0.18 eV (20% of the mean size) in rev-vdW-DF2, 0.33 (37%) in r²SCAN+rVV10, 0.18 (21%) in optB88-vdW and 0.27 (30%) in RPBE. These are too few for a pass.", "A lower arrangement may exist. A fragment that is no step's reactant has seldom had such a start.", "Of 161 random states and tops on covered faces, a search twice as long from another seed found one lower by over 0.1 eV for 29 (18%), by 1.12 eV at most, and only a higher one for 25. It found one for 1 of the 2 that had none.", "In 14 random cases with no spin in the narrower cells, VASP's r²SCAN+rVV10 gave the saddles' heights over their two ends within 0.008 eV of this program's on average (1.0% of their mean size), and 0.04 eV at worst."], "search": "The learned potential PET-MAD relaxed 32 starts. Another learned potential relaxed the lowest again, with more starts. DFT relaxed 3 of the proposed structures.", "reaction": "F(g) → F*", "its_energy_eV": {"covered": {"rev-vdW-DF2": -5.55, "r²SCAN+rVV10": -5.58, "optB88-vdW": -5.53, "RPBE": -5.04, "range": "0.54 eV, 10% of their mean size (0.05 eV without RPBE)", "signs": "agree"}, "clean": {"rev-vdW-DF2": -4.25, "r²SCAN+rVV10": -4.19, "optB88-vdW": -4.22, "RPBE": -3.79}}, "rise_from_the_clean_face_eV": {"rev-vdW-DF2": -1.3, "r²SCAN+rVV10": -1.38, "optB88-vdW": -1.32, "RPBE": -1.25, "range": "0.13 eV, 10% of their mean size (0.08 eV without RPBE)", "signs": "agree"}, "in_rev-vdW-DF2": {"bonded": "F to 1 B", "bonded_on_the_clean_face": "F to 2 Ir", "bonds_to_the_slab_Å": {"F1–B(l)": [1.35]}, "bader_charge_e": -0.83, "work_function_eV": {"the_layer_alone": 5.52, "with_it": 5.53}, "structure_Å": "F1 0.00 0.00 1.83; B(l) 0.28 0.60 0.66"}, "run_times": ["a search for a fragment's layers with the learned potential PET-MAD (98 atoms): 4,020 s on 16 vCPUs (AMD EPYC).", "anneals by molecular dynamics, and relaxations with a learned potential, and not DFT (90 atoms): 106 s on one shared H100.", "relaxations with a learned potential, and not DFT, 2 runs (90 to 91 atoms): 2 to 6 s each on one shared H100.", "rev-vdW-DF2 relaxation of a slab in our DFT code, 8 runs (90 to 91 atoms): 95 to 221 s each on 16 vCPUs (AMD EPYC, Intel Xeon).", "rev-vdW-DF2 single point on a slab in our DFT code, with a search for lower electronic states, 3 runs (90 to 91 atoms): 95 to 506 s each on 16 vCPUs (AMD EPYC, Intel Xeon).", "a search for a fragment's poses with the learned potential PET-MAD (91 atoms): 134 s on 16 vCPUs (AMD EPYC).", "r²SCAN+rVV10 single point on a slab in our DFT code, with a search for lower electronic states, 2 runs (90 to 91 atoms): 199 to 274 s each on 16 vCPUs (AMD EPYC, Intel Xeon).", "optB88-vdW single point on a slab in our DFT code, with a search for lower electronic states, 2 runs (90 to 91 atoms): 82 to 83 s each on 16 vCPUs (AMD EPYC).", "RPBE single point on a slab in our DFT code, with a search for lower electronic states, 2 runs (90 to 91 atoms): 61 to 174 s each on 16 vCPUs (AMD EPYC, Intel Xeon).", "rev-vdW-DF2 force constants of an adsorbate by finite differences in our DFT code (91 atoms): 126 s on 16 vCPUs (AMD EPYC)."]}